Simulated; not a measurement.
{"formula": "Ba2GdSbO6", "space_group": "R-3", "property": "refractive index and optical absorption", "method": {"name": "r²SCAN by independent particles, moved to HSE06's gap, without excitons, local fields, phonons or spin–orbit coupling", "program": "dft", "known_error": "We have no test on magnets, and in our tests on 54 other crystals with direct gaps over 1.2 eV, it missed the refractive index measured below the gap by 3% on average."}, "notes": ["In a magnet one shift for all transitions is crude, and those within an ion's own shell, which colour many such crystals, are missing. If p, d or f levels of Sb form a band edge, spin–orbit coupling mixes them, which can brighten a weak or forbidden transition, though not one that parity forbids. r²SCAN misplaces the f levels of Gd, so the transitions from or to them are unreliable.", "The remaining notes are on the crystal's structure and ground state.", "The gap in r²SCAN is typically 20 to 30% too narrow, by our tests.", "r²SCAN can choose the wrong magnetic order, or give one to a crystal that really has none."], "caution": "The crystal's structure or ground state is in some doubt; see the notes after the results.", "structure": {"cell": {"a": 6.009, "c": 14.685}, "sites": [["Ba", "6c", 0, 0, 0.2502], ["Gd", "3a", 0, 0, 0], ["Sb", "3b", 0, 0, 0.5], ["O", "18f", 0.0215, 0.4874, 0.2449]], "relaxed_in": "r²SCAN", "starting_structure": "a calculated one from the Alexandria database"}, "values": {"refractive_index_at_long_wavelengths": 1.95, "electronic_permittivity": 3.8, "refractive_index_at_589_nm": 1.98, "birefringence_at_long_wavelengths": 0.004, "birefringence_at_589_nm": 0.005, "abbe_number": 44, "onset_of_direct_absorption_at_1_per_μm_eV": 5.88, "onset_above_band_gap_eV": 0.22, "onset_of_direct_absorption_at_10_per_μm_eV": 6.41, "direct_absorption_at_589_nm_per_μm": 0, "efficiency_of_an_ideal_solar_cell_0.5_μm_thick_by_direct_absorption_percent": 0.0}, "ground_state": {"method": "r²SCAN", "program": "dft", "energy_above_hull_meV_per_atom": 0, "magnetic_order": "ferromagnetic", "kind_of_order_is_decided_in_this_method": false}, "notes_on_the_results": {"notes": ["Every transition is moved up by 0.98 eV, which makes the least direct gap 5.66 eV, as in HSE06. That is also its band gap.", "The transition across r²SCAN's least direct gap, at Γ, is forbidden or nearly so: its Kane energy 2|p|²/m is under 0.01 eV. The first transition at that point whose mean Kane energy is 1 eV or more lies 0.19 eV higher.", "The polarisations' onsets lie close together: their spread, from where one reaches 1 per μm to where all do, is 0.01 eV.", "Up to 13 eV, the mean ε₂, smoothed by 0.1 eV, has peaks of 5.7 at 8.0 eV and 4.4 at 9.7 eV.", "The onsets share the error of HSE06's gap. In our tests on crystals other than halides to which it gave 4 to 6 eV, HSE06 missed 14 measured band gaps by 0.4 eV on average, nearly always too narrow, and 28 edges of absorption by as much, either way.", "The remaining notes are on the crystal's structure and ground state.", "The magnetic order is undecided, since the lowest states are too close to rank with confidence.", "The gap depends on the order: in r²SCAN and on the same k-points, another state, with opposed spins and no net moment, has a gap that is 0.11 eV wider."]}, "run_times": {"this_property": ["HSE06 single point with band energies (10 atoms, 50 k-points, bands at 4 k-points, spin-polarised): 38 s on 16 vCPUs (Intel Xeon).", "r²SCAN single point with independent-particle optics (10 atoms, 324 k-points, 103 bands, k·p interpolation between the k-points, spin-polarised): 88 s on 16 vCPUs (Intel Xeon).", "r²SCAN single point with independent-particle optics (10 atoms, 324 k-points, 1 k-point for the optics, 43 empty bands, spin-polarised): 17 s on 16 vCPUs (AMD EPYC).", "Together these used 38 vCPU-minutes."]}}